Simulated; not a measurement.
{"formula": "CuCrSnTe4", "space_group": "Imma", "property": "Bader charges", "method": {"name": "r²SCAN+rVV10, with Bader's analysis of the density", "program": "our DFT code", "known_error": "In our tests on over 100 crystals, our DFT code's and VASP's mean charges of an element differed by 0.01 e in the median, and by about 0.3 e at most, in perchlorates, where our DFT code's match a calculation with all the electrons."}, "notes": ["A Bader charge is not an oxidation state: in a salt it's usually smaller, and in an alloy it also counts how the atoms share the space.", "Our own script averages the atoms' charges, and gives any maximum of the density on a bond between two like atoms of a non-metal or metalloid to those atoms.", "Electrons between the atoms, as in an electride, count as an atom's unless the density has a maximum there.", "The values leave out spin–orbit coupling.", "The remaining notes are on the crystal's structure and ground state.", "r²SCAN+rVV10 can give a metal moments that are too large, or that the real one lacks, and can choose the wrong order."], "structure": {"cell": {"a": 8.113, "b": 8.165, "c": 11.554}, "sites": [["Cu", "4e", 0, 0.25, 0.6303], ["Cr", "4c", 0.25, 0.25, 0.25], ["Sn", "4a", 0, 0, 0], ["Te", "8h", 0, 0.0185, 0.2528], ["Te", "8i", 0.2419, 0.25, 0.4874]], "relaxed_in": "r²SCAN+rVV10", "starting_structure": "a calculated one, made by putting other elements into a structure from the Materials Project or the Crystallography Open Database and relaxing it with the learned potential PET-OMat"}, "values": {"mean_charges_e": {"Cu": 0.25, "Cr": 1.03, "Sn": 0.88, "Te": -0.54}, "mean_basin_volumes_Å3": {"Cu": 17.4, "Cr": 12.5, "Sn": 20.4, "Te": 35.3}}, "ground_state": {"method": "r²SCAN+rVV10", "program": "our DFT code", "energy_above_hull_meV_per_atom": 25, "magnetic_order": "antiferromagnetic"}, "notes_on_the_results": {"notes": ["The remaining notes are on the crystal's structure and ground state.", "Spin–orbit coupling takes the ground state's density of states at the Fermi level from 0.22 to 0.15 per eV per atom."]}, "run_times": {"this_property": ["Our DFT code, r²SCAN+rVV10 single point with Bader charges (28 atoms, 108 k-points, spin-polarised): 2.0 min on 16 vCPUs (AMD EPYC)."]}}